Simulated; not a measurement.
{"formula": "HfFeIr4Zn2", "space_group": "P4/mmm", "property": "magnetic ground state among collinear orders", "method": {"name": "r²SCAN", "program": "dft", "known_error": "On metals of V to Ni other than oxides and halides in our tests, it told rightly whether a magnet has a net moment or is an antiferromagnet in 82 of 96, made strong magnets' net moments 14% too large on average, and gave moments to 13 of 22 that have no magnetic order. Its competing phases and elements may have used any of our builds. Put on one zero, their energies agreed within 0.13 meV per atom in nine of ten, but about one magnetic run in fifty ended in another state."}, "notes": ["The moments are spins alone, and a site's is that within a sphere whose radius is about 0.4 of its atom's shortest bond.", "The values with spin–orbit coupling rest on a further run, with no atom moved and the spins started along c. All the others leave it out.", "The polarisation is averaged over about 0.1 eV.", "Moments that are too large can reverse the polarisation's sign, as they do in iron.", "r²SCAN puts the magnetic metals Cr, Fe and Co too low in energy beside many of their compounds, so one that has been made can seem unstable, most of all where that element is among its competing phases.", "In our tests r²SCAN made most magnetic metals' net moments too large, a few by over half. A weak moment can be several times too large, and even a large one may not be real."], "caution": "Some of these results are doubtful; see the notes after them.", "structure": {"cell": {"a": 4.323, "c": 6.172}, "sites": [["Hf", "1a", 0, 0, 0], ["Fe", "1d", 0.5, 0.5, 0.5], ["Ir", "4i", 0, 0.5, 0.2637], ["Zn", "1b", 0, 0, 0.5], ["Zn", "1c", 0.5, 0.5, 0]], "relaxed_in": "r²SCAN", "starting_structure": "a calculated one from the Open Quantum Materials Database"}, "values": {"magnetic_order": "ferromagnetic", "kind_of_order_is_decided_in_this_method": true, "net_moment_μB_per_formula_unit": 4.24, "magnetisation_T": 0.43, "site_moments_μB": {"Hf": -0.05, "Fe": 3.4, "Ir": 0.26}, "spin_polarisation_at_fermi_level_percent": 51, "with_spin_orbit": {"sizes_of_spin_moments_μB": {"Fe": 3.4, "Ir": 0.26}, "net_spin_moment_μB_per_formula_unit": 4.27}, "without_it_on_the_same_k_points": {"sizes_of_spin_moments_μB": {"Fe": 3.41, "Ir": 0.27}, "net_spin_moment_μB_per_formula_unit": 4.3}, "list_of_orders": [{"order": "parallel spins", "energy_meV_per_magnetic_atom": 0}, {"order": "spins opposed in none of the Fe–Fe pairs at 4.32 Å and half at 6.17 Å", "energy_meV_per_magnetic_atom": 58}, {"order": "spins opposed in none of the Fe–Fe pairs at 4.32 Å and all at 6.17 Å", "energy_meV_per_magnetic_atom": 86}, {"order": "spins opposed in all of the Fe–Fe pairs at 4.32 Å and none at 6.17 Å", "energy_meV_per_magnetic_atom": 105}]}, "ground_state": {"method": "r²SCAN", "program": "dft", "energy_above_hull_meV_per_atom": 22}, "notes_on_the_results": {"notes": ["By their coarse meshes of k-points, the list's energies can be several meV off.", "This is the lowest state found from eight collinear starts. The list's distances and energies, per Fe, are from rougher runs with fewer k-points, on the structure relaxed from parallel spins. With the full k-points, and relaxed only where that promised a gain, the best other state of short period (spins opposed in none of the pairs at 4.32 Å and all at 6.17 Å) lies 91 meV per Fe higher. An order that turns over less often, as with two layers up and two down, or unevenly, as with one spin in four, lies closer to parallel spins, at +58 meV per Fe in the rougher runs, but isn't counted as the best other state. The list leaves out further states, from +127 up."]}}